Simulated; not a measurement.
{"formula": "Yb2Ti2O7", "space_group": "Fd-3m", "property": "the elastic constants, and the bulk, shear and Young's moduli", "method": {"name": "small strains, starting from the crystal as relaxed in AM05", "program": "VASP 6.6.1", "run_in": "AM05", "as_run": ["VASP strained the relaxed crystal, in AM05."], "in_general": "The cell is strained slightly along each independent direction, its atoms are relaxed, and the elastic constants are read from the stresses, in the ground state's own method and magnetic order. The moduli are Hill's means for a dense polycrystal at 0 K. They say how a perfect crystal gives at first, and nothing of when it yields or breaks. Our DFT code, VASP or ABINIT gives the forces and stresses, and our own scripts fit the constants to them. Outside our DFT code they also relax the atoms, and they correct VASP's stress for its cutoff.", "caveats": ["The ground state's runs didn't search the filling of the open d or f shell, so a state of lower energy, perhaps with a gap, may have been missed."]}, "notes": ["VASP strained the relaxed crystal, in AM05."], "values": {"bulk_modulus_in_GPa": null, "shear_modulus_in_GPa": null, "Young's_modulus_in_GPa": null}, "structure": {"origin_choice": 2, "cell": {"a": 10.011}, "sites": [["Yb", "16c", 0, 0, 0], ["Ti", "16d", 0.5, 0.5, 0.5], ["O", "8a", 0.125, 0.125, 0.125], ["O", "48f", 0.4194, 0.125, 0.125]], "relaxed_in": "AM05", "starting_structure": "a measured one from the Crystallography Open Database"}, "notes_on_the_results": {"notes": ["Stiffness: no result. A strained cell's calculation didn't finish."]}, "run_times": {"this_calculation": ["The learned potential PET-OMat, finite-difference Hessian to precondition DFT's relaxation (22 atoms): 13 s on 4 vCPUs (AMD EPYC).", "VASP, AM05 relaxation in a fixed cell for the elastic constants, unfinished (22 atoms, 8×8×8 k-mesh, spin-polarised): 5.0 h on 32 vCPUs (AMD EPYC).", "Together these used 160 vCPU-hours."]}}